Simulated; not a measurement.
{"formula": "Ca2PaP3", "space_group": "C2/m", "property": "band gap", "method": {"name": "HSE06, without phonons or spin–orbit coupling, but for the values that name the coupling", "program": "dft", "known_error": "In our three tests on gaps that end in an empty f level, HSE06 without spin–orbit coupling lay 0 to 1.1 eV above the measured optical gap."}, "notes": ["The change that spin–orbit coupling makes to the gap is from HSE06 made self-consistent with it.", "Coordinates of k are in the reciprocal axes of the conventional cell.", "The remaining notes are on the crystal's structure and ground state.", "Few compounds of Pa have been made, so a missing competing phase is likelier than usual."], "values": {"band_gap_eV": 1.47, "gap_type": "indirect", "valence_top_at": "Γ", "conduction_bottom_at": "zone-boundary point k = (0, 1, 0)", "least_direct_gap_eV": 1.64, "least_direct_gap_at": "zone-boundary point k = (0.5, 0.5, −0.5)", "band_gap_with_spin_orbit_eV": 1.43, "least_direct_gap_with_spin_orbit_eV": 1.61}, "structure": {"cell": {"a": 7.106, "b": 12.304, "c": 7.058, "beta": 109.64}, "sites": [["Ca", "2a", 0, 0, 0], ["Ca", "2d", 0, 0.5, 0.5], ["Ca", "4g", 0, 0.3373, 0], ["Pa", "4h", 0, 0.1675, 0.5], ["P", "4i", 0.2265, 0, 0.7319], ["P", "8j", 0.2473, 0.1757, 0.27]], "relaxed_in": "r²SCAN", "starting_structure": "a calculated one from the Alexandria database"}, "ground_state": {"method": "r²SCAN", "program": "dft", "energy_above_hull_meV_per_atom": 0, "band_gap_eV": 1.22, "band_gap_with_spin_orbit_eV": 1.18, "magnetic_order": "none"}, "run_times": {"this_property": ["HSE06 single point (12 atoms, 4×4×4 k-mesh): 81 s on 16 vCPUs (AMD EPYC).", "HSE06 single point with band energies (12 atoms, 18 k-points, bands at 2 k-points): 36 s on 16 vCPUs (AMD EPYC).", "HSE06+SOC single point with band energies (12 atoms, 18 k-points, bands at 2 k-points): 4.2 min on 16 vCPUs (AMD EPYC).", "Together these used 99 vCPU-minutes."]}}